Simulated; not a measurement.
{"formula": "C6H5O7PSSn2", "space_group": "P-1", "property": "Bader charges", "method": {"name": "r²SCAN+rVV10, with Bader's analysis of the density", "program": "our DFT code", "known_error": "In our tests on over 100 crystals, our DFT code's and VASP's mean charges of an element differed by 0.01 e in the median, and by about 0.3 e at most, in perchlorates, where our DFT code's match a calculation with all the electrons."}, "notes": ["Sites are numbered by element in the order of the structure's list, and are given only where an element's atoms differ by 0.05 e or more.", "A Bader charge is not an oxidation state: in a salt it's usually smaller, and in an alloy it also counts how the atoms share the space.", "Our own script averages the atoms' charges, and gives any maximum of the density on a bond between two like atoms of a non-metal or metalloid to those atoms.", "The values leave out spin–orbit coupling.", "The remaining notes are on the crystal's structure and ground state.", "The gap in r²SCAN+rVV10 is typically 20 to 30% too narrow, by our tests."], "values": {"mean_charges_e": {"Sn": 1.52, "H": 0.2, "C": -0.16, "P": 3.68, "O": -1.45, "S": 3.37}, "charges_of_unlike_sites_e": {"H1": 0.63, "H2": 0.07, "H3": 0.11, "H4": 0.1, "H5": 0.07, "C1": -0.2, "C2": -0.01, "C3": 0.02, "C4": -0.02, "C5": -0.71, "C6": -0.02, "O1": -1.29, "O2": -1.41, "O3": -1.42, "O4": -1.54, "O5": -1.42, "O6": -1.53, "O7": -1.52}, "mean_basin_volumes_Å3": {"Sn": 24.5, "H": 5.5, "C": 11.2, "P": 3.4, "O": 16.0, "S": 5.1}}, "structure": {"cell": {"a": 6.904, "b": 8.318, "c": 9.978, "alpha": 81.28, "beta": 87.04, "gamma": 75.29}, "sites": [["Sn", "2i", 0.1385, 0.1167, 0.3516], ["Sn", "2i", 0.3127, 0.3425, 0.5777], ["H", "2i", 0.0566, 0.6998, 0.4522], ["H", "2i", 0.1578, 0.8957, 0.1313], ["H", "2i", 0.2683, 0.4335, 0.9655], ["H", "2i", 0.2554, 0.0392, 0.9113], ["H", "2i", 0.3757, 0.5744, 0.7479], ["C", "2i", 0.2046, 0.6576, 0.0593], ["C", "2i", 0.2036, 0.8267, 0.0464], ["C", "2i", 0.2664, 0.5654, 0.9531], ["C", "2i", 0.2589, 0.9067, 0.9238], ["C", "2i", 0.3168, 0.8165, 0.8147], ["C", "2i", 0.3239, 0.6457, 0.831], ["P", "2i", 0.3756, 0.9223, 0.6532], ["O", "2i", 0.0586, 0.2973, 0.4867], ["O", "2i", 0.0901, 0.3476, 0.7706], ["O", "2i", 0.1461, 0.3858, 0.1981], ["O", "2i", 0.2112, 0.9316, 0.5522], ["O", "2i", 0.2428, 0.5871, 0.3222], ["O", "2i", 0.3995, 0.0917, 0.6803], ["O", "2i", 0.4218, 0.1812, 0.3972], ["S", "2i", 0.1221, 0.5612, 0.2146]], "relaxed_in": "r²SCAN+rVV10", "starting_structure": "a measured one from the Crystallography Open Database"}, "ground_state": {"method": "r²SCAN+rVV10", "program": "our DFT code", "energy_above_hull_meV_per_atom": 237, "magnetic_order": "none"}, "notes_on_the_results": {"notes": ["The basins leave out 4% of the cell, where the density is under 0.001 electrons per bohr³."]}, "run_times": {"this_property": ["Our DFT code, r²SCAN+rVV10 single point with Bader charges (44 atoms, 80 k-points): 43 s on 16 vCPUs (AMD EPYC)."]}}